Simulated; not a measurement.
{"formula": "CuFeF5", "space_group": "P-1", "property": "relaxed structure and formation energy", "method": {"name": "r²SCAN+U (U = 2.5 eV on Fe)", "program": "dft", "known_error": "On oxides and halides with a U in our tests, it missed measured formation enthalpies by 0.03 eV per atom and volumes by 1% on average. Its competing phases and elements may have used any of our builds. Put on one zero, their energies agreed within 0.13 meV per atom in nine of ten, but about one magnetic run in fifty ended in another state."}, "notes": ["A learned potential took the relaxation's first steps, and DFT finished it. No distortion of lower symmetry was looked for, except any that an order of spins or orbitals brings, so the crystal may be unstable against one.", "The hull is built from a list of measured and predicted phases of these elements, in the same method. Most of those were relaxed by a learned potential and then loosely by DFT, which in a few left the potential's cell as it was.", "The energies of the metals with a U, and of O₂, F₂ and Cl₂, each have a shift that is fitted to measured formation enthalpies.", "In our tests on fluorides of Cr and Co, the method favoured the metal's higher valence by about 0.2 eV per metal atom, which bears on the energy above the hull.", "A label such as F1 counts that element's sites, in the structure's order.", "The formation energy is relative to fcc Cu, Fe's fitted energy and F₂'s fitted energy.", "Our list of phases has no other structure of this formula, so none was compared.", "Its gap is called direct or indirect in the zone of the magnetic cell, which is twice as large as the crystal's primitive cell and folds its bands.", "r²SCAN+U can choose the wrong magnetic order, or give one to a crystal that really has none."], "caution": "Some of these results are doubtful; see the notes after them.", "structure": {"cell": {"a": 3.839, "b": 4.942, "c": 5.218, "alpha": 93.31, "beta": 104.42, "gamma": 108.11}, "sites": [["Cu", "1a", 0, 0, 0], ["Fe", "1g", 0, 0.5, 0.5], ["F", "1h", 0.5, 0.5, 0.5], ["F", "2i", 0.0638, 0.8186, 0.3024], ["F", "2i", 0.2162, 0.7635, 0.835]], "relaxed_in": "r²SCAN+U (U = 2.5 eV on Fe)", "before_relaxation": {"source": "a calculated one, made by putting other elements into a structure from the Materials Project or the Crystallography Open Database and relaxing it with the learned potential PET-OMat", "space_group": "P-1", "cell": {"a": 3.891, "b": 5.062, "c": 5.29, "alpha": 93.21, "beta": 103.65, "gamma": 107.66}, "sites": [["Cu", "1a", 0, 0, 0], ["Fe", "1g", 0, 0.5, 0.5], ["F", "1h", 0.5, 0.5, 0.5], ["F", "2i", 0.0589, 0.8114, 0.2986], ["F", "2i", 0.2097, 0.763, 0.8281]]}}, "values": {"formation_energy_eV_per_atom": -2.273, "energy_above_hull_meV_per_atom": 25, "band_gap_eV": 2.25, "gap_is_direct": false, "least_direct_gap_eV": 2.27, "density_g_per_cm3": 3.95, "volume_Å3_per_atom": 12.88, "magnetic_order": "antiferromagnetic", "kind_of_order_is_decided_in_this_method": true, "net_moment_μB_per_formula_unit": 0.0, "dimensions_of_bonding": 3, "is_polar": false, "nearest_neighbours_Å": {"Cu–F": 1.86, "Fe–F": 1.92}, "neighbours": {"Cu": "6 F (2 at 1.86, 2 at 1.91 and 2 at 2.75 Å) [CuF₄ square; 2 more F at 3.23 Å]", "Fe": "6 F (4 at 1.92 and 2 at 1.94 Å) [FeF₆ octahedron]", "F1": "2 Fe at 1.92 Å (180° apart)", "F2": "1 Cu at 1.86 Å and 1 Fe at 1.92 Å (Cu–F–Fe 156°)", "F3": "2 Cu at 1.91 and 2.75 Å and 1 Fe at 1.94 Å"}, "shortest_distances_of_other_pairs_Å": {"Cu–Fe": 3.49, "Cu–Cu": 3.84, "Fe–Fe": 3.84}, "lowest_mixture_of_other_formulas": [{"formula": "FeF3", "space_group": "R-3c", "share_of_atoms": 0.571, "formation_energy_eV_per_atom": -2.638, "structure_is_from": "the Materials Project"}, {"formula": "CuF2", "space_group": "P2_1/c", "share_of_atoms": 0.429, "formation_energy_eV_per_atom": -1.847, "structure_is_from": "the Materials Project"}], "energy_above_that_mixture_meV_per_atom": 25}, "notes_on_the_results": {"notes": ["Through its 6 F, Cu shares edges with 2 Cu, and corners with 6 Fe. Through its 6 F, Fe shares corners with 6 Cu and 2 Fe (Fe–F–Fe 180°).", "Occupations of the d shells' natural orbitals, out of 1 for each spin, with U = 2.5 eV on Fe: Fe, majority 0.99 × 4, 0.98 and minority 0.21, 0.20, 0.09, 0.08 × 2.", "The crystal has moments on Cu, which has no U, and in our tests on such compounds the gap in r²SCAN+U was typically a third of HSE06's."]}, "run_times": {"relaxation_and_ground_state": ["r²SCAN+U single point, 17 runs: from 7 s (7 atoms, 96 k-points, light settings) to 21 s (14 atoms, 60 k-points, spin-polarised, light settings) on 4 vCPUs (AMD EPYC), summing to 3.9 min.", "r²SCAN+U single point, 4 runs (spin-polarised): from 10 s (28 atoms, 30 k-points, light settings) to 16 s (14 atoms, 240 k-points) on 16 vCPUs (AMD EPYC), summing to 50 s.", "r²SCAN+U relaxation, 2 runs (spin-polarised, 7 steps): 12 s (7 atoms, 96 k-points) and 20 s (14 atoms, 72 k-points) on 16 vCPUs (AMD EPYC).", "r²SCAN+U single point (7 atoms, 112 k-points, spin-polarised): 2.6 min on 4 vCPUs (AMD EPYC).", "r²SCAN+U single point with band energies, 2 runs (14 atoms, 240 k-points, spin-polarised): 25 s (bands at 67 k-points) and 31 s (bands at 214 k-points) on 16 vCPUs (AMD EPYC).", "Together these used 63 vCPU-minutes."]}}